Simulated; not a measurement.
{"formula": "Ca5Rh3", "space_group": "P6_3/mcm", "property": "orbital make-up of the electronic states", "method": {"name": "r²SCAN, with Löwdin's projections of the states", "program": "our DFT code", "known_error": "In our tests on 61 crystals, our DFT code and VASP agreed within 0.05 eV on a centre and 1 point on a share nine times in ten, but another choice of orbitals often changes a share by 10 to 60% of itself, and typically moves a centre by 0.1 eV, or by 0.3 for an early metal's d and 0.7 for a metal's p."}, "notes": ["Our DFT code projects the states on free atoms' orbitals, made orthogonal by Löwdin's method, and our own script averages over energy, so counts and shares are approximate.", "A shell's centre is the mean energy of the middle 80% of its filled states, over all its element's atoms, and its marks are the means around their 10% and 90% points. Its count includes its share of the bonds, so a formally empty shell has one too.", "Energies are from the Fermi level, and states are counted down to −12 eV. A shell may have gaps between its marks, so its centre is a mean and needn't be a level. Weight in a distant band can pull a mark far out, and the centre too.", "Densities of states are of both spins, and are converged to about 5%, except beside narrow peaks and in dips. Those at the Fermi level are averaged over about 0.1 eV, so beside a steep edge they take in its tail.", "The rest of the states lies in shells that aren't named, such as most elements' outer s, or in no orbital, as between the atoms. Most metals' empty p shells aren't projected on, so their neighbours' counts and shares take in part of that weight.", "The empty d shell of Ca is projected on for the shares, and not for the counts.", "The d shell of Ca is wide enough to take in part of the neighbours' states, so its weight at the Fermi level can be too high."], "values": {"filled_shells": {"Rh 4d": {"electrons_per_atom": 9.1, "centre_eV": -1.59, "lower_mark_eV": -2.2, "upper_mark_eV": -1.0}}, "states_at_the_fermi_level_per_eV_per_atom": 0.44, "mean_states_per_eV_per_atom_in_ranges_from_the_fermi_level": {"−1.5 to 0 eV": 1.27, "−0.3 to 0 eV": 0.41, "0 to 0.3 eV": 0.5, "0 to 1.5 eV": 0.48}, "shares_at_the_fermi_level_percent": {"Ca 3d": 35, "Rh 4d": 28, "the rest": 37}, "states_at_the_fermi_level_per_eV_per_atom_of_its_element": {"Ca 3d": 0.25, "Rh 4d": 0.33}}, "structure": {"cell": {"a": 8.389, "c": 6.277}, "sites": [["Ca", "4d", "1/3", "2/3", 0], ["Ca", "6g", 0.2634, 0, 0.25], ["Rh", "6g", 0.6044, 0, 0.25]], "relaxed_in": "r²SCAN", "starting_structure": "a calculated one from the Open Quantum Materials Database"}, "ground_state": {"method": "r²SCAN", "program": "our DFT code", "energy_above_hull_meV_per_atom": 62, "magnetic_order": "none"}, "notes_on_the_results": {"notes": ["Within 1.5 eV of the Fermi level the density of states, per eV and atom and averaged over about 0.1 eV, is highest (3.17) at −1.40 eV. It stays above half of that from −2.23 to −1.02 eV, which reaches beyond those 1.5 eV. Within 1.5 eV of the Fermi level it is lowest (0.35) at +0.75 eV."]}, "run_times": {"this_property": ["Our DFT code, r²SCAN single point with density of states, 2 runs (16 atoms, 150 k-points, 891-point k-mesh for the density of states): 25 to 29 s each on 16 vCPUs (Intel Xeon).", "Of these, the runs added for the analysis of the shells (methods run: r²SCAN) used 7.7 vCPU-minutes.", "Of these, the runs added for the analysis of the Fermi level (methods run: r²SCAN) used 6.7 vCPU-minutes.", "A calculation may also rest on runs that weren't added for it."]}}